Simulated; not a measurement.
{"formula": "Tl3OF", "space_group": "P2_1/m", "property": "spin–orbit splittings at the band edges", "method": {"name": "r²SCAN with spin–orbit coupling", "program": "dft", "known_error": "In our tests on 11 semiconductors with no atom heavier than tellurium, r²SCAN's split-off energies were typically 5% under the measured ones (in Carrier and Wei, arXiv:cond-mat/0403409), while its gaps are usually too narrow, and its spin splittings have had only one test against measurement (Sakano et al., arXiv:1205.3005)."}, "notes": ["The bands, and so the gap, were made self-consistent with spin–orbit coupling, with no atom moved.", "The crystal has an inversion, which with time reversal keeps every level twofold, so no band's spins are split.", "Coordinates of k are in the reciprocal axes of the conventional cell."], "caution": "The crystal's structure or ground state is in some doubt; see the notes after the results.", "values": {"r²SCAN_gap_without_the_coupling_eV": 0.81, "r²SCAN_gap_with_the_coupling_eV": 0.74, "valence_top_at": "near k = (0.5, 0.24, −0.5)", "conduction_bottom_at": "near k = (0.4, 0.45, −0.43)", "valence_spin_splitting_meV": 0, "valence_spin_splitting_coefficient_α_eV_Å": 0, "conduction_spin_splitting_meV": 0, "conduction_spin_splitting_coefficient_α_eV_Å": 0}, "structure": {"cell": {"a": 7.379, "b": 3.574, "c": 9.649, "beta": 107.4}, "sites": [["Tl", "2e", 0.0135, 0.25, 0.3109], ["Tl", "2e", 0.2824, 0.25, 0.9833], ["Tl", "2e", 0.5109, 0.25, 0.3398], ["O", "2e", 0.6222, 0.25, 0.1483], ["F", "2e", 0.8393, 0.25, 0.4943]], "relaxed_in": "r²SCAN+rVV10", "starting_structure": "a calculated one from the Alexandria database"}, "ground_state": {"method": "r²SCAN+rVV10", "program": "dft", "energy_above_hull_meV_per_atom": 103, "magnetic_order": "none"}, "notes_on_the_results": {"notes": ["Without the coupling, neither edge is a threefold level that lies clear of the other bands, so no split-off energy is given.", "The remaining notes are on the crystal's structure and ground state.", "At its size, the gap in r²SCAN+rVV10 is typically 20 to 40% too narrow, by our tests, and can be under half the real one."]}, "run_times": {"this_property": ["r²SCAN single point, 2 runs (10 atoms): 9 s (48 k-points) and 24 s (160 k-points) on 4 vCPUs (Intel Xeon).", "r²SCAN single point with band energies, 3 runs (10 atoms, 100 k-points): from 10 s (bands at 60 k-points) to 17 s (bands at 165 k-points) on 16 vCPUs (Intel Xeon), summing to 41 s.", "r²SCAN+SOC single point with band energies (10 atoms, 60 k-points, with a search for the band edges over many further k-points): 18 s on 16 vCPUs (Intel Xeon).", "Together these used 18 vCPU-minutes."]}}